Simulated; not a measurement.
{"material": "amorphous Ge₂₃Sb₁₁Te₆₆", "family": "chalcogenide glasses", "design": {"Ge": 23, "As": 0, "Sb": 11, "Si": 0, "Ga": 0, "chalcogens": {"Te": 100}}, "nominal_atomic_percent": {"Ge": 23, "Sb": 11, "Te": 66.0}, "method": "A learned potential (a NEP fitted to r²SCAN-D3) cooled 16 melts of about 400 atoms from 1400 K at 0.5 K/ps in LAMMPS. The melts were cooled under 0.1 GPa, which was then released. The densities and neighbours are the potential's, at 300 K, over the 16 that stayed amorphous. The mean coordination counts an atom's neighbours, which lie within 1.18 times the sum of the covalent radii. The neighbours are counted in the same way. The rest are means over small cells, which the potential quenched faster. r²SCAN-D3 in the DFT code relaxed the atoms without spin, in a cell whose volume the potential had set, and HSE06 was run on the result. A gap lies between a cell's highest filled and lowest empty levels at Γ. The gap without tail states leaves about four orbitals per hundred atoms out of each band. The formation energy is from the elements' crystals, with no correction. The quench is many orders of magnitude faster than any real melt's, and the glass has no hydrogen or pores, so a deposited film may be denser or lighter. This composition may crystallise or unmix when it is really melted. In tests r²SCAN-D3 lowered the potential's resting cells by 20 to 75 meV/atom, so the potential's structures are approximate.", "check_against_measurements": {"summary": "This method's density was compared with 44 bulk chalcogenide glasses. It was 5% low on average and 12% low at worst, and a change between any two was off by 4.4% (root mean square). Between like glasses of one series it did no better than keeping the volume of an atom constant. The error follows the composition, for a reason that is unchecked. Ge–As–Se glasses with at most 25% Ge and at least 60% Se were 6 to 10% too light and GeS₂ 12%, while selenides with 33 to 40% Ge were within 2%, glasses with Ga within about 3%, and tellurides 0 to 5% too light. The number density is the same quantity over the known mean mass, so it has the same errors. No deposited film was compared, and nor was any gap, formation energy or coordination number.", "properties": {"density": {"bar": "met", "least_change_taken_as_resolved": "13%"}, "number density": {"bar": "met", "least_change_taken_as_resolved": "13%"}}}, "density_g_per_cm3": {"mean": 5.557, "standard_error": 0.016}, "atoms_per_nm3": {"mean": 29.276, "standard_error": 0.082}, "mean_coordination": {"mean": 2.852, "standard_error": 0.009}, "formation_energy_ev_per_atom": {"mean": 0.038, "standard_error": 0.004}, "r2scan_gap_ev": {"mean": 0.472, "standard_error": 0.066}, "r2scan_gap_without_tail_states_ev": {"mean": 0.921, "standard_error": 0.017}, "hse06_gap_ev": {"mean": 0.688, "standard_error": 0.083}, "hse06_gap_without_tail_states_ev": {"mean": 1.215, "standard_error": 0.02}, "each_glass_density_g_per_cm3": [5.447, 5.565, 5.567, 5.497, 5.553, 5.537, 5.519, 5.635, 5.486, 5.666, 5.55, 5.6, 5.585, 5.472, 5.609, 5.629], "neighbours": {"Ge": {"Ge": {"number": 0.17, "distance_angstrom": 2.562}, "Sb": {"number": 0.023, "distance_angstrom": 2.779}, "Te": {"number": 3.625, "distance_angstrom": 2.707}}, "Sb": {"Ge": {"number": 0.048, "distance_angstrom": 2.779}, "Sb": {"number": 0.02, "distance_angstrom": 3.098}, "Te": {"number": 3.632, "distance_angstrom": 2.966}}, "Te": {"Ge": {"number": 1.263, "distance_angstrom": 2.707}, "Sb": {"number": 0.605, "distance_angstrom": 2.966}, "Te": {"number": 0.505, "distance_angstrom": 2.919}}}, "small_cells": {"asked": 6, "relaxed": 6, "with_hse06": 6, "whose_relaxation_ended_early": 0, "with_crystalline_order": 0}, "run_times": ["a learned potential's quench at 0.5 K/ps in LAMMPS, 4 melts to a run, 4 runs (400 atoms): 5,289 to 6,780 s each on 4 vCPUs (AMD EPYC).", "a learned potential's quench of 6 small cells in LAMMPS (77 atoms): 188 s on 4 vCPUs (AMD EPYC).", "r²SCAN-D3 relaxation, 6 runs (77 to 81 atoms): 113 to 699 s each on 16 vCPUs (AMD EPYC, Intel Xeon).", "r²SCAN-D3 single point, 6 runs (77 to 81 atoms): 9 to 41 s each on 16 vCPUs (AMD EPYC, Intel Xeon).", "HSE06 single point, 6 runs (77 to 81 atoms): 31 to 55 s each on 16 vCPUs (AMD EPYC, Intel Xeon)."]}